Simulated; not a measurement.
{"formula": "CaAg3Rh4O12", "space_group": "Im-3", "property": "plasma frequency and Fermi velocity", "method": {"name": "r²SCAN", "program": "The DFT code and BoltzTraP2 26.3.1", "known_error": "In our tests on 28 metals, its plasma frequencies missed the measured ones by 13% in the median and were mostly too high, most of all in the magnets Fe and FeSn, at 1.7 and 2.6 times the measured."}, "notes": ["BoltzTraP2 interpolated the bands from 148 irreducible k-points. The sums over the Fermi surface are at 300 K, without spin–orbit coupling. The plasma frequency is Drude's, unscreened. All electrons are taken to have one mean free path λ, which isn't calculated. Correlations that make electrons heavier are left out.", "These are the figures of the magnetic order that is given, and can change much with that order.", "The remaining notes are on the crystal's structure and ground state.", "Without a U, r²SCAN can turn an insulating oxide or halide with moments into a metal.", "r²SCAN can give a metal moments that are too large, or that the real one lacks, and can choose the wrong order."], "caution": "The crystal's structure or ground state is in some doubt; see the notes after the results.", "values": {"plasma_frequency_eV": 1.1, "rms_fermi_velocity_1e5_m_per_s": 1.34, "resistivity_times_mean_free_path_1e-16_ohm_m2": 56.6, "spin_polarisation_of_current_percent": -86}, "structure": {"cell": {"a": 7.571}, "sites": [["Ag", "6b", 0, 0.5, 0.5], ["Ca", "2a", 0, 0, 0], ["Rh", "8c", 0.25, 0.25, 0.25], ["O", "24g", 0, 0.1748, 0.2959]], "relaxed_in": "r²SCAN", "starting_structure": "a calculated one from the Open Quantum Materials Database"}, "ground_state": {"method": "r²SCAN", "program": "dft", "energy_above_hull_meV_per_atom": 24, "magnetic_order": "ferromagnetic", "kind_of_order_is_decided_in_this_method": false}, "notes_on_the_results": {"notes": ["The mean plasma frequency is 0.29 eV for the majority spin and 1.06 eV for the minority spin, which add in squares. In these sums the two spins have 0.04 and 0.24 states per eV and atom, with root-mean-square velocities of 0.97 and 1.39 × 10⁵ m/s. With one relaxation time, the current's spin polarisation is 86%, in favour of the minority spin.", "The remaining notes are on the crystal's structure and ground state.", "The magnetic order is undecided, since the lowest states are too close to rank with confidence."]}, "run_times": {"this_property": ["r²SCAN single point with band energies, 5 runs (20 atoms, 8×8×8 k-mesh, spin-polarised): from 16 s (bands at 24 k-points) to 41 s (bands at 148 k-points) on 16 vCPUs, summing to 2.4 min.", "BoltzTraP2, band interpolation and Boltzmann transport, 3 runs (20 atoms, 16 bands): from 8 s (24 irreducible k-points) to 9 s (148 irreducible k-points) on 4 vCPUs (AMD EPYC), summing to 25 s.", "Together these used 41 vCPU-minutes."]}}